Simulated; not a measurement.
{"formula": "La2NiRuO6", "space_group": "R-3", "property": "Mössbauer parameters", "of": {"nucleus": "99Ru"}, "method": {"name": "r²SCAN", "program": "dft", "known_error": "In our tests its isomer shifts missed 11 measured ones by 0.06 mm/s on average, of a range of 1.9."}, "notes": ["The parameters are for atoms at rest. Velocities are for the γ ray of 89.4 keV. They are calculated without the U, on the structure and in the magnetic order that r²SCAN+U gave. The coupling is eQVzz, for the excited level's tabulated quadrupole moment Q of +231 mb (Stone, IAEA, INDC(NDS)-0833, 2021).", "The hyperfine field rests on the calculated magnetic order, leaves out its orbital and dipolar parts, which can be as large, and isn't given as a value. In our tests on two oxides, with parallel spins, it was 0.9 and 2.9 times the measured one.", "The isomer shift is against Ru metal, from the density at the nucleus by a straight line that is fitted to the measured shifts of 11 sites. Four of those are complex ions, which we calculated in salts of our own choice. We haven't compared this nucleus's calculated couplings with measured ones.", "The gradients are those of the magnetic state, whose order, uneven filling of the orbitals or slight distortion can give a site a gradient or an asymmetry that the structure's symmetry forbids.", "The gradient at Ru depends on how its open d shell is filled, which spin–orbit coupling, left out here, can change. In our tests on four salts of Fe with nearly degenerate d orbitals, the splittings were mostly 1.6 to 3 times too large.", "The remaining notes are on the crystal's structure and ground state.", "r²SCAN+U can choose the wrong magnetic order, or give one to a crystal that really has none.", "With a U, an order of the d orbitals can distort a crystal far more than it really does."], "caution": "The crystal's structure or ground state is in some doubt; see the notes after the results.", "values": {"sites": {"Ru": {"isomer_shift_mm_per_s": -0.25, "quadrupole_coupling_mm_per_s": -1.34, "Vzz_1e21_V_per_m2": -17.4, "asymmetry": 0.01, "Vzz_axis": "along c", "contact_hyperfine_field_T": null}}}, "structure": {"cell": {"a": 5.685, "c": 13.101}, "sites": [["La", "6c", 0, 0, 0.2512], ["Ni", "3a", 0, 0, 0], ["Ru", "3b", 0, 0, 0.5], ["O", "18f", 0.0038, 0.4223, 0.2484]], "relaxed_in": "r²SCAN+U (U = 2.4 eV on Ni)", "starting_structure": "a calculated one from the Alexandria database"}, "ground_state": {"method": "r²SCAN+U", "program": "dft", "energy_above_hull_meV_per_atom": 10, "magnetic_order": "ferrimagnetic"}, "notes_on_the_results": {"notes": ["At Ru the calculation gives a contact hyperfine field of +43.3 T, counted as positive along the crystal's net spin moment.", "By Löwdin's projections, Ru's d orbitals hold 6.24 electrons, and dxy + dx²−y² − (dxz + dyz)/2 − dz² is −0.59, with z along the axis of Vzz. These counts move charge from anions to cations, so they compare only between sites with like neighbours, and to about 0.03 electron. A positive imbalance makes Vzz more positive, but uneven p orbitals, which aren't counted, often outweigh it.", "The remaining notes are on the crystal's structure and ground state.", "The crystal's relaxation began in space group C2/m with 10 atoms in the primitive cell, and didn't keep that symmetry, though it ended within 0.03 Å of some that it had lacked.", "The crystal lies 10 meV per atom above another structure of this formula, a measured one (COD 1530733) in space group P2_1/c.", "Against the structure on which the magnetic orders were first compared, the lowest one's relaxation strains the crystal by up to 3.3% and shifts atoms by up to 0.33 Å.", "The electrons with a U may settle in several states, and this is the lowest that a search found in this cell.", "The crystal has moments on Ru, which has no U, and in our tests on such compounds the gap in r²SCAN+U was typically a third of HSE06's.", "The ground state leaves out spin–orbit coupling, which is strong on Ru, and can change or remove the moments, and with them the order and any gap."]}, "run_times": {"this_property": ["r²SCAN single point, 3 runs (20 atoms, spin-polarised): from 26 s (36 k-points) to 53 s (168 k-points) on 16 vCPUs, summing to 2.0 min.", "r²SCAN single point with electric field gradients (20 atoms, 168 k-points, spin-polarised): 66 s on 16 vCPUs (Intel Xeon).", "Together these used 50 vCPU-minutes."]}}